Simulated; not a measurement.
{"formula": "Sr2Ca5Sn3N2", "space_group": "Cmmm", "property": "Mössbauer parameters", "of": {"nucleus": "119Sn"}, "method": {"name": "r²SCAN", "program": "dft", "known_error": "In our tests its isomer shifts missed 27 measured ones by 0.12 mm/s on average, and its splittings were typically a quarter off, and too large for tin(II)."}, "notes": ["The parameters are for atoms at rest. Velocities are for the γ ray of 23.87 keV. The splitting has the sign of eQVzz, for the excited level's tabulated quadrupole moment Q of −132 mb (Stone, IAEA, INDC(NDS)-0833, 2021). A site's number counts its element's sites in the structure's order.", "The isomer shift is against CaSnO₃ or SnO₂, from the density at the nucleus by a straight line that is fitted to the measured shifts of 27 sites. How well it ranks similar crystals hasn't been tested.", "Spin–orbit coupling is left out, which can move the gradients at and beside Sn. In our tests it moved some heavy elements' by next to nothing, and Bi's in Bi₂Se₃ by over half.", "Where the asymmetry is near 1, the signs and Vzz's axis say little."], "caution": "The crystal's structure or ground state is in some doubt; see the notes after the results.", "values": {"sites": {"Sn1": {"isomer_shift_mm_per_s": 1.72, "quadrupole_splitting_mm_per_s": 0.45, "Vzz_1e21_V_per_m2": 4.73, "asymmetry": 0.98}, "Sn2": {"isomer_shift_mm_per_s": 2.03, "quadrupole_splitting_mm_per_s": 1.9, "Vzz_1e21_V_per_m2": -22.0, "asymmetry": 0.51, "Vzz_axis": "along c"}}, "mean_isomer_shift_mm_per_s": 1.93}, "structure": {"cell": {"a": 4.877, "b": 24.128, "c": 5.194}, "sites": [["Sr", "4i", 0, 0.4017, 0], ["Ca", "2c", 0.5, 0, 0.5], ["Ca", "4j", 0, 0.0972, 0.5], ["Ca", "4j", 0, 0.302, 0.5], ["Sn", "2a", 0, 0, 0], ["Sn", "4i", 0, 0.21, 0], ["N", "4j", 0, 0.3954, 0.5]], "relaxed_in": "r²SCAN", "starting_structure": "a calculated one from the Open Quantum Materials Database"}, "ground_state": {"method": "r²SCAN", "program": "dft", "energy_above_hull_meV_per_atom": 10, "magnetic_order": "none"}, "notes_on_the_results": {"notes": ["At Sn1 the asymmetry is so near 1 that the quadrupole splitting and Vzz have no sign.", "By Löwdin's projections, Sn1's valence shell holds 1.33 s and 3.48 p electrons, of which the p orbital along the axis of Vzz holds 1.16 electrons, and the two across it 1.16 each on average; Sn2's valence shell holds 1.45 s and 3.06 p electrons, of which the p orbital along the axis of Vzz holds 1.28 electrons, and the two across it 0.89 each on average. These counts move charge from anions to cations, so they compare only between sites with like neighbours, and to about 0.03 electron. In our tests such counts followed large changes of a gradient, but not always those of about 10%. In a few test crystals an s electron was worth about +3.6 mm/s of shift, and a p electron −0.4.", "The remaining notes are on the crystal's structure and ground state.", "The ground state's bands, in r²SCAN, touch or overlap only slightly, and that functional can close a real gap."]}, "run_times": {"this_property": ["r²SCAN single point with electric field gradients, 2 runs (12 atoms): 12 s (320 k-points) and 19 s (640 k-points) on 16 vCPUs (AMD EPYC).", "r²SCAN single point (12 atoms, 320 k-points): 15 s on 16 vCPUs (AMD EPYC).", "Together these used 12 vCPU-minutes."]}}